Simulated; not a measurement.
{"formula": "SnGeO4", "space_group": "Cmmm", "property": "orbital make-up of the electronic states", "method": {"name": "r²SCAN, with Löwdin's projections of the states", "program": "our DFT code", "known_error": "In our tests on 61 crystals, our DFT code and VASP agreed within 0.05 eV on a centre and 1 point on a share nine times in ten, but another choice of orbitals often changes a share by 10 to 60% of itself, and typically moves a centre by 0.1 eV, or by 0.3 for an early metal's d and 0.7 for a metal's p."}, "notes": ["Our DFT code projects the states on free atoms' orbitals, made orthogonal by Löwdin's method, and our own script averages over energy, so counts and shares are approximate.", "A shell's centre is the mean energy of the middle 80% of its filled states, over all its element's atoms, and its marks are the means around their 10% and 90% points. Its count includes its share of the bonds, so a formally empty shell has one too.", "What a shell has below the lowest energy that is counted, as in the 2s bands of N, O and F, is left out, so its count can be short.", "Energies are from the valence-band top, and states are counted down to −12 eV, or −17 for Sn 5s and Ge 4s. A shell may have gaps between its marks, so its centre is a mean and needn't be a level. Weight in a distant band can pull a mark far out, and the centre too.", "The shares of the highest filled and the lowest empty state are means over any states that are degenerate with them. Those within 0.3 eV can differ, since a flatter band nearby can outweigh that state.", "The rest of the states lies in shells that aren't named, such as most elements' outer s, or in no orbital, as between the atoms.", "These states are calculated without spin–orbit coupling, which would split Sn 5p.", "The remaining notes are on the crystal's structure and ground state.", "The gap of an oxide of Zn, Cd, In or tetravalent Sn in r²SCAN is often half the real one."], "structure": {"cell": {"a": 6.428, "b": 6.545, "c": 3.043}, "sites": [["Sn", "2a", 0, 0, 0], ["Ge", "2c", 0.5, 0, 0.5], ["O", "4h", 0.2084, 0, 0.5], ["O", "4i", 0, 0.3166, 0]], "relaxed_in": "r²SCAN", "starting_structure": "a calculated one from the Open Quantum Materials Database"}, "values": {"filled_shells": {"Sn 5s": {"electrons_per_atom": 0.6, "centre_eV": -7.04, "lower_mark_eV": -8.7, "upper_mark_eV": -4.2}, "Sn 5p": {"electrons_per_atom": 0.9, "centre_eV": -4.42, "lower_mark_eV": -6.8, "upper_mark_eV": -2.4}, "Ge 4s": {"electrons_per_atom": 0.6, "centre_eV": -8.13, "lower_mark_eV": -9.1, "upper_mark_eV": -5.6}, "Ge 4p": {"electrons_per_atom": 1.0, "centre_eV": -4.8, "lower_mark_eV": -6.7, "upper_mark_eV": -2.9}, "O 2p": {"electrons_per_atom": 5.0, "centre_eV": -2.93, "lower_mark_eV": -6.7, "upper_mark_eV": -0.9}}, "shares_within_0.3_eV_of_the_valence_band_top_percent": {"O 2p": 99, "the rest": 1}, "shares_within_0.3_eV_of_the_conduction_band_bottom_percent": {"Ge 4s": 32, "Sn 5s": 29, "O 2p": 7, "Sn 5p": 1, "the rest": 32}, "shares_of_the_highest_filled_state_percent": {"O 2p": 100}, "shares_of_the_lowest_empty_state_percent": {"Ge 4s": 33, "Sn 5s": 31, "O 2p": 2, "the rest": 33}}, "ground_state": {"method": "r²SCAN", "program": "our DFT code", "energy_above_hull_meV_per_atom": 51, "magnetic_order": "none"}, "run_times": {"this_property": ["Our DFT code, r²SCAN single point with density of states (6 atoms, 288 k-points, 2,592-point k-mesh for the density of states): 14 s on 4 vCPUs (AMD EPYC)."]}}